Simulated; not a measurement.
{"formula": "FeRh2Pd", "space_group": "P4/mmm", "property": "electric field gradients and quadrupole couplings", "method": {"name": "r²SCAN", "program": "our DFT code", "known_error": "In our tests on 74 crystals, none a known magnet or with a U, 83 quadrupole couplings lay typically 10% from the measured ones, but small ones can be far off, and in four salts with nearly degenerate d orbitals Fe's Mössbauer splittings were mostly 1.6 to 3 times too large."}, "notes": ["The gradients are for atoms at rest. Vzz is the tensor's principal value of largest size. A coupling is the size of eQVzz/h, for the isotope's tabulated quadrupole moment Q (Stone, IAEA, INDC(NDS)-0833, 2021).", "The gradient at Pd is what is left of large parts that cancel. In our repeats of gradients over 0.3 × 10²¹ V/m² that passed our other checks, our DFT code's and VASP's sizes differed by over a quarter at 3 of 36 sites of Pd and 12 of 55 of Pt.", "The gradients are those of the magnetic state, whose order, uneven filling of the orbitals or slight distortion can give a site a gradient or an asymmetry that the structure's symmetry forbids. Where it makes a site's atoms differ, the largest is given. An NQR line leaves out the hyperfine field of that order, which would split it.", "The remaining notes are on the crystal's structure and ground state.", "r²SCAN puts the magnetic metals Cr, Fe and Co too low in energy beside many of their compounds, so one that has been made can seem unstable, most of all where that element is among its competing phases.", "r²SCAN can give a metal moments that are too large, or that the real one lacks, and can choose the wrong order."], "caution": "Some of these results are doubtful; see the notes after them.", "structure": {"cell": {"a": 2.749, "c": 7.278}, "sites": [["Fe", "1a", 0, 0, 0], ["Rh", "2h", 0.5, 0.5, 0.2293], ["Pd", "1b", 0, 0, 0.5]], "relaxed_in": "r²SCAN", "starting_structure": "a calculated one from the Alexandria database"}, "values": {"sites": {"Fe": {"Vzz_1e21_V_per_m2": -0.95, "asymmetry": 0.5}, "Rh": {"Vzz_1e21_V_per_m2": 0.84, "asymmetry": 0.06}, "Pd": {"Vzz_1e21_V_per_m2": 2.18, "asymmetry": 0.24, "Vzz_axis": "along c", "isotope": "105Pd", "quadrupole_coupling_size_MHz": 34.7, "highest_NQR_line_MHz": 10.3}}}, "ground_state": {"method": "r²SCAN", "program": "our DFT code", "energy_above_hull_meV_per_atom": 89, "magnetic_order": "antiferromagnetic"}, "notes_on_the_results": {"notes": ["By Löwdin's projections, Pd's d orbitals hold 9.25 electrons, and dxy + dx²−y² − (dxz + dyz)/2 − dz² is +0.05, with z along the axis of Vzz. These counts move charge from anions to cations, so they compare only between sites with like neighbours, and to about 0.03 electron. A positive imbalance makes Vzz more positive, but uneven p orbitals, which aren't counted, often outweigh it.", "At Fe and Rh, a coarser mesh of k-points may change the gradient by up to a quarter, or by 0.04 × 10²¹ V/m² where it is small.", "The remaining notes are on the crystal's structure and ground state.", "A non-collinear magnetic order, of which none was calculated, is likely to be lower.", "In its magnetic order, a distortion shifts atoms by up to 0.03 Å, which is averaged out in the structure that is given."]}, "run_times": {"this_property": ["Our DFT code, r²SCAN single point with electric field gradients, 2 runs (16 atoms, spin-polarised): 22 s (400 k-points) and 1.8 min (896 k-points) on 16 vCPUs.", "Our DFT code, r²SCAN single point (16 atoms, 400 k-points, spin-polarised): 55 s on 16 vCPUs (AMD EPYC).", "Together these used 50 vCPU-minutes."]}}